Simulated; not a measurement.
{"formula": "C5H5NICl", "space_group": "P-1", "property": "orbital make-up of the electronic states", "method": {"name": "r²SCAN+rVV10, with Löwdin's projections of the states", "program": "our DFT code", "known_error": "In our tests on 61 crystals, our DFT code and VASP agreed within 0.05 eV on a centre and 1 point on a share nine times in ten, but another choice of orbitals often changes a share by 10 to 60% of itself, and typically moves a centre by 0.1 eV, or by 0.3 for an early metal's d and 0.7 for a metal's p."}, "notes": ["Our DFT code projects the states on free atoms' orbitals, made orthogonal by Löwdin's method, and our own script averages over energy, so counts and shares are approximate.", "A shell's centre is the mean energy of the middle 80% of its filled states, over all its element's atoms, and its marks are the means around their 10% and 90% points. Its count includes its share of the bonds, so a formally empty shell has one too.", "Energies are from the valence-band top, and states are counted down to −12 eV. A shell may have gaps between its marks, so its centre is a mean and needn't be a level. Weight in a distant band can pull a mark far out, and the centre too.", "The shares of the highest filled and the lowest empty state are means over any states that are degenerate with them. Those within 0.3 eV can differ, since a flatter band nearby can outweigh that state.", "The rest of the states lies in shells that aren't named, such as most elements' outer s, or in no orbital, as between the atoms.", "These states are calculated without spin–orbit coupling, which would split I 5p.", "The remaining notes are on the crystal's structure and ground state.", "In a crystal of molecules, the gap in r²SCAN+rVV10 was typically 35 to 45% narrower than by G₀W₀ in our tests.", "With spin–orbit coupling a gap in r²SCAN+rVV10 is usually too narrow, so it needn't be nearer the real one than the gap without."], "caution": "Some of these results are doubtful; see the notes after them.", "values": {"filled_shells": {"C 2p": {"electrons_per_atom": 2.6, "centre_eV": -5.93, "lower_mark_eV": -9.7, "upper_mark_eV": -2.4}, "H 1s": {"electrons_per_atom": 0.6, "centre_eV": -7.04, "lower_mark_eV": -10.8, "upper_mark_eV": -4.9}, "N 2p": {"electrons_per_atom": 3.1, "centre_eV": -7.21, "lower_mark_eV": -10.7, "upper_mark_eV": -3.5}, "I 5p": {"electrons_per_atom": 5.7, "centre_eV": -0.32, "lower_mark_eV": -0.6, "upper_mark_eV": -0.1}, "Cl 3p": {"electrons_per_atom": 5.0, "centre_eV": -3.95, "lower_mark_eV": -7.5, "upper_mark_eV": -2.3}}, "shares_within_0.3_eV_of_the_valence_band_top_percent": {"I 5p": 95, "C 2p": 2, "the rest": 2}, "shares_within_0.3_eV_of_the_conduction_band_bottom_percent": {"C 2p": 70, "N 2p": 20, "Cl 3p": 5, "I 5p": 1, "the rest": 4}, "shares_of_the_highest_filled_state_percent": {"I 5p": 95, "C 2p": 2, "the rest": 1}, "shares_of_the_lowest_empty_state_percent": {"C 2p": 71, "N 2p": 19, "Cl 3p": 5, "I 5p": 1, "the rest": 5}}, "structure": {"cell": {"a": 5.036, "b": 8.368, "c": 8.947, "alpha": 78.2, "beta": 75.96, "gamma": 89.8}, "sites": [["C", "2i", 0.0272, 0.1249, 0.226], ["C", "2i", 0.032, 0.4331, 0.2919], ["C", "2i", 0.1143, 0.596, 0.8121], ["C", "2i", 0.1115, 0.7506, 0.8474], ["C", "2i", 0.1673, 0.1613, 0.33], ["H", "2i", -0.0275, 0.9971, 0.7971], ["H", "2i", 0.0456, 0.551, 0.3225], ["H", "2i", 0.2287, 0.4989, 0.8628], ["H", "2i", 0.2831, 0.0725, 0.3911], ["H", "2i", 0.2774, 0.3319, 0.4386], ["N", "2i", 0.1712, 0.313, 0.3571], ["I", "2i", 0.4918, 0.2415, 0.6597], ["Cl", "2i", 0.2776, 0.7852, 0.9848]], "relaxed_in": "r²SCAN+rVV10", "starting_structure": "a measured one from the Crystallography Open Database"}, "ground_state": {"method": "r²SCAN+rVV10", "program": "our DFT code", "energy_above_hull_meV_per_atom": 245, "magnetic_order": "none"}, "notes_on_the_results": {"notes": ["What a shell has below the lowest energy that is counted, as in the 2s bands of N, O and F, is left out, so its count can be short. That limit may run through a band here, so the marks and centres of H 1s and N 2p may depend on it.", "The remaining notes are on the crystal's structure and ground state.", "Its volume ends 7% smaller than in the measured structure from which it began. The calculation leaves out thermal and zero-point expansion."]}, "run_times": {"this_property": ["Our DFT code, r²SCAN+rVV10 single point with density of states (26 atoms, 45 k-points, 588-point k-mesh for the density of states): 84 s on 16 vCPUs (Intel Xeon)."]}}